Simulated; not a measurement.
{"formula": "CsCu2I3", "space_group": "Cmcm", "property": "relaxed structure and ground state", "method": {"name": "r²SCAN0", "program": "dft", "in_general": "The crystal is relaxed with density functional theory in a plane-wave PAW code, using r²SCAN0, a hybrid of r²SCAN with a quarter of exact exchange, with spin. DFT starts from a learned potential's guess (PET-MAD or PET-OMat) where that lies near the starting structure, and from the starting structure too where the guess goes far. A few collinear magnetic orders are tried wherever a moment survives, and the relaxation keeps the starting symmetry unless such an order lowers it. All this is at 0 K, for perfectly ordered crystals, without zero-point energy, spin–orbit coupling, a Hubbard U or long-range dispersion forces. Here r²SCAN relaxes each crystal first and searches its magnetic orders. r²SCAN0 then relaxes it again on a coarser k-mesh, and its energy is corrected to the usual mesh by the change that r²SCAN shows between the two. In HSE06, where we tested it, that leaves an error of about 2 meV per atom in an insulator, and up to 20 in a metal. Where both functionals give a crystal no moments and a gap of over 0.15 eV, and r²SCAN shows that the coarser mesh displaces its structure, that is corrected in the same way.", "caveats": ["r²SCAN0 is meant for wide gaps. In our tests, those that it put under 5 eV were 0.8 eV too wide on average.", "Spin–orbit coupling, which is left out, may narrow this gap. In our tests on 207 iodides, pooled over methods from PBE and r²SCAN to hybrids and G₀W₀, it took 0.2 eV off the gap in the median, and up to 0.5."]}, "values": {"volume_Å3_per_atom": 36.07, "density_g_per_cm3": 4.92, "formation_energy_eV_per_atom": -0.922, "band_gap_eV": 4.27, "least_direct_gap_eV": 4.27, "magnetic_order": "none"}, "structure": {"cell": {"a": 10.403, "b": 13.402, "c": 6.209}, "sites": [["Cs", "4c", 0, 0.1693, 0.25], ["Cu", "8e", 0.361, 0, 0], ["I", "4c", 0, 0.6213, 0.25], ["I", "8g", 0.2215, 0.8844, 0.25]], "relaxed_in": "r²SCAN0", "starting_structure": "a measured one from the Crystallography Open Database", "before_relaxation": {"space_group": "Cmcm", "cell": {"a": 10.548, "b": 13.172, "c": 6.097}, "sites": [["Cs", "4c", 0, 0.1722, 0.25], ["Cu", "8e", 0.351, 0, 0], ["I", "4c", 0, 0.6204, 0.25], ["I", "8g", 0.217, 0.881, 0.25]]}}, "measured": ["Measured at an unlisted temperature: a = 10.548 Å, b = 13.172 Å and c = 6.097 Å (Jiang et al., RSC Advances, 2023; COD 7246302). The relaxed volume is 2.2% larger. In the measured cell, the relaxed fractional coordinates put every atom within 0.11 Å of its measured place."], "notes_on_the_results": {"notes": ["Relaxed CsCu₂I₃: space group Cmcm, 12 atoms in the primitive cell, 36.07 Å³ per atom, 4.92 g/cm³", "Neighbours: Cs has 10 I at 3.93 to 4.46 Å [2 more I at 5.24 Å]. Cu has 4 I (2 at 2.63 and 2 at 2.67 Å) and 3 Cu (1 at 2.89 and 2 at 3.10 Å) [CuI₄ tetrahedron, angles 106 to 115°]. I1 has 4 Cu at 2.67 Å and 2 Cs at 4.18 Å. I2 has 2 Cu at 2.63 Å (72° apart) and 4 Cs (2 at 3.93, 1 at 4.09 and 1 at 4.46 Å).", "DFT ends in this structure both from the starting structure and from a learned potential's guess. Those two relaxations were in r²SCAN, from whose result r²SCAN0 went on.", "Formation energy: −0.922 eV per atom, from bcc Cs (space group Im-3m), fcc Cu (space group Fm-3m) and solid I₂ (space group Cmce).", "Magnetism: no moments.", "r²SCAN had relaxed the crystal to 35.73 Å³ per atom.", "Band gap (r²SCAN0): 4.27 eV, direct, at Γ. Spin–orbit coupling, which is left out, may narrow this gap. In our tests on 207 iodides, pooled over methods from PBE and r²SCAN to hybrids and G₀W₀, it took 0.2 eV off the gap in the median, and up to 0.5. On this structure r²SCAN's gap is 2.39 eV, and direct. r²SCAN0 is meant for wide gaps. In our tests, those that it put under 5 eV were 0.8 eV too wide on average."]}, "run_times": {"this_calculation": ["r²SCAN single point, 4 runs (12 atoms): from 6 s (3×3×3 k-mesh) to 23 s (24 k-points, spin-polarised) on 4 vCPUs, summing to 65 s.", "r²SCAN relaxation, 2 runs (12 atoms): 19 s (24 k-points, 7 steps) and 23 s (16 k-points, 8 steps) on 4 vCPUs (AMD EPYC).", "r²SCAN relaxation (12 atoms, 90 k-points, 2 steps): 9 s on 16 vCPUs (AMD EPYC).", "r²SCAN0 relaxation (12 atoms, 3×3×3 k-mesh, 7 steps): 2.0 min on 16 vCPUs (AMD EPYC).", "r²SCAN single point with band energies (12 atoms, 24 k-points, bands at 48 k-points): 11 s on 16 vCPUs (Intel Xeon).", "r²SCAN single point with band energies (12 atoms, 24 k-points, bands at 4 k-points): 7 s on 4 vCPUs (AMD EPYC).", "r²SCAN0 single point (12 atoms, 36 k-points): 34 s on 16 vCPUs (Intel Xeon).", "Together these used 55 vCPU-minutes."]}}